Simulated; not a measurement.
{"formula": "YbPdSn2", "space_group": "Cmcm", "property": "orbital make-up of the electronic states", "method": {"name": "r²SCAN, with Löwdin's projections of the states", "program": "our DFT code", "known_error": "In our tests on 61 crystals, our DFT code and VASP agreed within 0.05 eV on a centre and 1 point on a share nine times in ten, but another choice of orbitals often changes a share by 10 to 60% of itself, and typically moves a centre by 0.1 eV, or by 0.3 for an early metal's d and 0.7 for a metal's p."}, "notes": ["Our DFT code projects the states on free atoms' orbitals, made orthogonal by Löwdin's method, and our own script averages over energy, so counts and shares are approximate.", "A shell's centre is the mean energy of the middle 80% of its filled states, over all its element's atoms, and its marks are the means around their 10% and 90% points. Its count includes its share of the bonds, so a formally empty shell has one too.", "Energies are from the Fermi level, and states are counted down to −12 eV, or −17 for Yb 5d, Sn 5s and Sn 5p. A shell may have gaps between its marks, so its centre is a mean and needn't be a level. Weight in a distant band can pull a mark far out, and the centre too.", "Densities of states are of both spins, and are converged to about 5%, except beside narrow peaks and in dips. Those at the Fermi level are averaged over about 0.1 eV, so beside a steep edge they take in its tail.", "The rest of the states lies in shells that aren't named, such as most elements' outer s, or in no orbital, as between the atoms. Most metals' empty p shells aren't projected on, so their neighbours' counts and shares take in part of that weight.", "The d shell of Yb is wide enough to take in part of the neighbours' states, so its weight in the filled states and at the Fermi level can be too high.", "These states are calculated without spin–orbit coupling, which would split Sn 5p and Yb 4f.", "The remaining notes are on the crystal's structure and ground state.", "r²SCAN binds trivalent Yb too weakly, by about 0.6 eV for each Yb atom beyond its usual error, and divalent YbCl₂ by 0.4, in our tests against measurement. It also puts Yb's filled 4f levels too high, which narrows the gap of a compound of divalent Yb or closes it."], "caution": "The crystal's structure or ground state is in some doubt; see the notes after the results.", "values": {"filled_shells": {"Yb 5d": {"electrons_per_atom": 1.9, "centre_eV": -3.84, "lower_mark_eV": -8.8, "upper_mark_eV": -0.5}, "Yb 4f": {"electrons_per_atom": 13.8, "centre_eV": -0.32, "lower_mark_eV": -0.4, "upper_mark_eV": -0.2}, "Pd 4d": {"electrons_per_atom": 9.3, "centre_eV": -3.67, "lower_mark_eV": -4.9, "upper_mark_eV": -2.2}, "Sn 5s": {"electrons_per_atom": 1.3, "centre_eV": -7.62, "lower_mark_eV": -9.9, "upper_mark_eV": -2.2}, "Sn 5p": {"electrons_per_atom": 2.6, "centre_eV": -3.19, "lower_mark_eV": -6.6, "upper_mark_eV": -0.8}}, "states_at_the_fermi_level_per_eV_per_atom": 0.49, "mean_states_per_eV_per_atom_in_ranges_from_the_fermi_level": {"−1.5 to 0 eV": 2.66, "−0.3 to 0 eV": 4.35, "0 to 0.3 eV": 0.43, "0 to 1.5 eV": 0.41}, "shares_at_the_fermi_level_percent": {"Yb 4f": 40, "Sn 5p": 25, "Yb 5d": 16, "Pd 4d": 8, "Sn 5s": 6, "the rest": 4}, "states_at_the_fermi_level_per_eV_per_atom_of_its_element": {"Yb 5d": 0.32, "Yb 4f": 0.79, "Pd 4d": 0.17, "Sn 5s": 0.059, "Sn 5p": 0.25}}, "structure": {"cell": {"a": 4.424, "b": 11.172, "c": 7.342}, "sites": [["Yb", "4c", 0, 0.0727, 0.25], ["Pd", "4c", 0, 0.8019, 0.25], ["Sn", "8f", 0, 0.3613, 0.042]], "relaxed_in": "r²SCAN", "starting_structure": "a measured one from the Crystallography Open Database"}, "ground_state": {"method": "r²SCAN", "program": "our DFT code", "energy_above_hull_meV_per_atom": 0, "magnetic_order": "none"}, "notes_on_the_results": {"notes": ["Within 1.5 eV of the Fermi level the density of states, per eV and atom and averaged over about 0.1 eV, is highest (14.79) at −0.30 eV. It stays above half of that from −0.42 to −0.23 eV. Within 1.5 eV of the Fermi level it is lowest (0.32) at +0.75 eV.", "The remaining notes are on the crystal's structure and ground state.", "Learned potentials relaxed some other structures of this formula and put them higher, and DFT didn't calculate them, so one may still be lower.", "Spin–orbit coupling takes the ground state's density of states at the Fermi level from 0.49 to 1.08 per eV per atom. So large a change may come from a sharp peak, and is then unreliable."]}, "run_times": {"this_property": ["Our DFT code, r²SCAN single point with density of states (8 atoms, 405 k-points, 2,304-point k-mesh for the density of states): 34 s on 16 vCPUs (AMD EPYC)."]}}